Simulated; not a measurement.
{"series": "Ions by the loss of O from W(O)Hₙ, in the gas", "what_changes": "the number of H ligands, n", "about": "These values are gathered from the members' own records, and the series may have further members that aren't given here. A pair of members is compared in the methods that have both. The methods disagree on it if two put it in opposite orders, each by more than any stated margin, and it's otherwise too close to tell if one is within that margin. Signs are counted likewise. A percentage is null where the mean size is within the margin. Agreement between methods doesn't show that they're right.", "quantities": [{"quantity": "the threshold at 0 K of dissociative attachment, with the electron on what is lost, in eV", "methods_and_checks": ["A threshold is the least energy that an electron has to bring for the parts at rest, with no barrier or resonance calculated, and a negative one means that the step gives out energy. Single points in PySCF, in a triple-zeta basis with diffuse functions (quadruple zeta for CCSD(T)), on ωB97X-D3(BJ) structures, with a shared spin–orbit shift and, unless the value is vertical, zero-point energy. A member may never have been made. Each ion has the lowest form that any start reached. Other isomers weren't searched for, and may lie lower. Thresholds of attachment aren't checked against measurements."], "members": [{"member": "e⁻ + WO → W + O⁻", "note": "The methods disagree on the spin of WO: the singlet is lower in r²SCAN-D4, by up to 0.03 eV. The relaxed WO is taken as the triplet in every method. CCSD(T) is unsure, since its triples move it by 0.64 eV for this value. Its own record has more doubts.", "ωB97M-V": 5.84, "PBE0-D3(BJ)": 5.44, "r²SCAN-D4": 5.44, "B2GP-PLYP-D3(BJ)": 6.26, "CCSD(T)": 6.01}, {"member": "e⁻ + W(O)H → WH + O⁻", "ωB97M-V": 5.63, "PBE0-D3(BJ)": 5.54, "r²SCAN-D4": 5.73, "B2GP-PLYP-D3(BJ)": 6.0, "CCSD(T)": 5.78}, {"member": "e⁻ + W(O)H2 → WH2 + O⁻", "ωB97M-V": 6.07, "PBE0-D3(BJ)": 6.0, "r²SCAN-D4": 6.17, "B2GP-PLYP-D3(BJ)": 6.45, "CCSD(T)": 6.28}], "agreement": {"margin": 0.05, "all methods": {"on_each_member's_sign": {"agree": 3, "disagree": 0}, "on_each_pair's_order": {"agree": 2, "disagree": 1}}, "PBE0-D3(BJ) against ωB97M-V": {"on_each_member's_sign": {"agree": 3, "disagree": 0}, "on_each_pair's_order": {"agree": 2, "disagree": 1}, "mean_difference": -0.187, "mean_absolute_difference_as_percent_of_the_mean_size": 3.2, "mean_absolute_difference_in_changes_between_members_as_percent_of_their_mean_size": 75.0}, "r²SCAN-D4 against ωB97M-V": {"on_each_member's_sign": {"agree": 3, "disagree": 0}, "on_each_pair's_order": {"agree": 2, "disagree": 1}, "mean_difference": -0.0667, "mean_absolute_difference_as_percent_of_the_mean_size": 3.4, "mean_absolute_difference_in_changes_between_members_as_percent_of_their_mean_size": 113.6}, "B2GP-PLYP-D3(BJ) against ωB97M-V": {"on_each_member's_sign": {"agree": 3, "disagree": 0}, "on_each_pair's_order": {"agree": 3, "disagree": 0}, "mean_difference": 0.39, "mean_absolute_difference_as_percent_of_the_mean_size": 6.7, "mean_absolute_difference_in_changes_between_members_as_percent_of_their_mean_size": 11.4}, "CCSD(T) against ωB97M-V": {"on_each_member's_sign": {"agree": 3, "disagree": 0}, "on_each_pair's_order": {"agree": 3, "disagree": 0}, "mean_difference": 0.177, "mean_absolute_difference_as_percent_of_the_mean_size": 3.0, "mean_absolute_difference_in_changes_between_members_as_percent_of_their_mean_size": 13.6}}}, {"quantity": "the threshold at 0 K of dissociative ionisation, in eV", "methods_and_checks": ["A threshold is the least energy that an electron has to bring for the parts at rest, with no barrier or resonance calculated, and a negative one means that the step gives out energy. Single points in PySCF, in a triple-zeta basis with diffuse functions (quadruple zeta for CCSD(T)), on ωB97X-D3(BJ) structures, with a shared spin–orbit shift and, unless the value is vertical, zero-point energy. A member may never have been made. Each ion has the lowest form that any start reached. Other isomers weren't searched for, and may lie lower. The check that follows covers only the members that are marked as within it. On 16 measured thresholds of dissociative ionisation (of halomethanes, three hydrides and three carbonyls), ωB97M-V is off by a mean of 0.25 eV (2.1%), which passes the limit of 3% that was set beforehand, as do its trends."], "members": [{"member": "e⁻ + WO → W⁺ + O + 2 e⁻", "note": "The methods disagree on the spin of WO: the singlet is lower in r²SCAN-D4, by up to 0.03 eV. The relaxed WO is taken as the triplet in every method. CCSD(T) is unsure, since its triples move it by 0.89 eV for this value. Its own record has more doubts.", "ωB97M-V": 14.89, "PBE0-D3(BJ)": 14.62, "r²SCAN-D4": 14.85, "B2GP-PLYP-D3(BJ)": 15.16, "CCSD(T)": 15.04}, {"member": "e⁻ + W(O)H → WH⁺ + O + 2 e⁻", "note": "CCSD(T) is unsure, since its triples move it by 0.65 eV for this value.", "ωB97M-V": 15.02, "PBE0-D3(BJ)": 15.03, "r²SCAN-D4": 15.43, "B2GP-PLYP-D3(BJ)": 15.27, "CCSD(T)": 15.16}, {"member": "e⁻ + W(O)H2 → WH2⁺ (rearranged) + O + 2 e⁻", "note": "WH2⁺ has 1 new H–H contact at a bonding distance (0.80 Å). So this value isn't comparable with an intact ion's. CCSD(T) is unsure, since its triples move it by 0.72 eV for this value.", "ωB97M-V": 15.85, "PBE0-D3(BJ)": 15.7, "r²SCAN-D4": 16.08, "B2GP-PLYP-D3(BJ)": 16.09, "CCSD(T)": 15.86}], "agreement": {"margin": 0.05, "all methods": {"on_each_member's_sign": {"agree": 3, "disagree": 0}, "on_each_pair's_order": {"agree": 3, "disagree": 0}}, "PBE0-D3(BJ) against ωB97M-V": {"on_each_member's_sign": {"agree": 3, "disagree": 0}, "on_each_pair's_order": {"agree": 3, "disagree": 0}, "mean_difference": -0.137, "mean_absolute_difference_as_percent_of_the_mean_size": 0.9, "mean_absolute_difference_in_changes_between_members_as_percent_of_their_mean_size": 29.2}, "r²SCAN-D4 against ωB97M-V": {"on_each_member's_sign": {"agree": 3, "disagree": 0}, "on_each_pair's_order": {"agree": 3, "disagree": 0}, "mean_difference": 0.2, "mean_absolute_difference_as_percent_of_the_mean_size": 1.5, "mean_absolute_difference_in_changes_between_members_as_percent_of_their_mean_size": 46.9}, "B2GP-PLYP-D3(BJ) against ωB97M-V": {"on_each_member's_sign": {"agree": 3, "disagree": 0}, "on_each_pair's_order": {"agree": 3, "disagree": 0}, "mean_difference": 0.253, "mean_absolute_difference_as_percent_of_the_mean_size": 1.7, "mean_absolute_difference_in_changes_between_members_as_percent_of_their_mean_size": 3.1}, "CCSD(T) against ωB97M-V": {"on_each_member's_sign": {"agree": 3, "disagree": 0}, "on_each_pair's_order": {"agree": 3, "disagree": 0}, "mean_difference": 0.1, "mean_absolute_difference_as_percent_of_the_mean_size": 0.7, "mean_absolute_difference_in_changes_between_members_as_percent_of_their_mean_size": 14.6}}}, {"quantity": "the threshold at 0 K of dissociative attachment, with the electron on what remains, in eV", "methods_and_checks": ["A threshold is the least energy that an electron has to bring for the parts at rest, with no barrier or resonance calculated, and a negative one means that the step gives out energy. Single points in PySCF, in a triple-zeta basis with diffuse functions (quadruple zeta for CCSD(T)), on ωB97X-D3(BJ) structures, with a shared spin–orbit shift and, unless the value is vertical, zero-point energy. A member may never have been made. Each ion has the lowest form that any start reached. Other isomers weren't searched for, and may lie lower. Thresholds of attachment aren't checked against measurements."], "members": [{"member": "e⁻ + WO → W⁻ + O", "note": "The methods disagree on the spin of WO: the singlet is lower in r²SCAN-D4, by up to 0.03 eV. The relaxed WO is taken as the triplet in every method. The spin–orbit shift, which is only rough for a transition metal's ions, is 0.15 eV for this value.", "ωB97M-V": 6.25, "PBE0-D3(BJ)": 6.05, "r²SCAN-D4": 6.23, "B2GP-PLYP-D3(BJ)": 6.62, "CCSD(T)": 6.31}, {"member": "e⁻ + W(O)H → WH⁻ + O", "note": "In the reference determinant of B2GP-PLYP-D3(BJ), WH⁻ is a mixture of spins (⟨S²⟩ is 6.48, against 6.00 for a pure quintet), which makes B2GP-PLYP-D3(BJ) less sure.", "ωB97M-V": 6.12, "PBE0-D3(BJ)": 6.17, "r²SCAN-D4": 6.47, "B2GP-PLYP-D3(BJ)": 6.53, "CCSD(T)": 6.16}, {"member": "e⁻ + W(O)H2 → WH2⁻ + O", "ωB97M-V": 6.8, "PBE0-D3(BJ)": 6.62, "r²SCAN-D4": 6.94, "B2GP-PLYP-D3(BJ)": 7.19, "CCSD(T)": 6.87}], "agreement": {"margin": 0.05, "all methods": {"on_each_member's_sign": {"agree": 3, "disagree": 0}, "on_each_pair's_order": {"agree": 2, "disagree": 1}}, "PBE0-D3(BJ) against ωB97M-V": {"on_each_member's_sign": {"agree": 3, "disagree": 0}, "on_each_pair's_order": {"agree": 2, "disagree": 1}, "mean_difference": -0.11, "mean_absolute_difference_as_percent_of_the_mean_size": 2.2, "mean_absolute_difference_in_changes_between_members_as_percent_of_their_mean_size": 36.8}, "r²SCAN-D4 against ωB97M-V": {"on_each_member's_sign": {"agree": 3, "disagree": 0}, "on_each_pair's_order": {"agree": 2, "disagree": 1}, "mean_difference": 0.157, "mean_absolute_difference_as_percent_of_the_mean_size": 2.7, "mean_absolute_difference_in_changes_between_members_as_percent_of_their_mean_size": 54.4}, "B2GP-PLYP-D3(BJ) against ωB97M-V": {"on_each_member's_sign": {"agree": 3, "disagree": 0}, "on_each_pair's_order": {"agree": 3, "disagree": 0}, "mean_difference": 0.39, "mean_absolute_difference_as_percent_of_the_mean_size": 6.1, "mean_absolute_difference_in_changes_between_members_as_percent_of_their_mean_size": 5.9}, "CCSD(T) against ωB97M-V": {"on_each_member's_sign": {"agree": 3, "disagree": 0}, "on_each_pair's_order": {"agree": 3, "disagree": 0}, "mean_difference": 0.0567, "mean_absolute_difference_as_percent_of_the_mean_size": 0.9, "mean_absolute_difference_in_changes_between_members_as_percent_of_their_mean_size": 4.4}}}]}